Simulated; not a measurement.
{"formula": "Ca2VO3(AsO4)", "space_group": "Cm", "property": "elastic stiffness", "method": {"name": "r²SCAN, from the stresses under strains of about 1% with the atoms relaxed, at 0 K", "program": "dft", "known_error": "In our tests of r²SCAN on semiconductors and insulators without moments, the bulk modulus was typically 6% from the measured one (167 crystals), and the shear modulus 4%, mostly too high (57)."}, "notes": ["The constants are the independent ones, in Voigt's notation, with x along a and y in the plane of a and b.", "The first three moduli are a polycrystal's, as Hill's means of Reuss's and Voigt's bounds, and they give the sound speeds and the Debye temperature. The hydrostatic bulk modulus is a single crystal's, in the limit of zero pressure. The minimum conductivity is Cahill's estimate of what vibrations alone would carry in the same solid fully disordered, at high temperature, and isn't the crystal's.", "An elastically stable crystal can still have unstable vibrations.", "The remaining notes are on the crystal's structure and ground state.", "In our tests on thirteen oxides of pentavalent V, the gap in r²SCAN was from 13% narrower than the measured one to 30% wider, and more often wider."], "structure": {"cell": {"a": 7.16, "b": 9.282, "c": 4.926, "beta": 101.98}, "sites": [["Ca", "4b", 0, 0.1941, 0], ["V", "2a", 0.281, 0, 0.5876], ["As", "2a", 0.731, 0, 0.408], ["O", "2a", 0.1169, 0, 0.2874], ["O", "2a", 0.5083, 0, 0.4936], ["O", "2a", 0.8846, 0, 0.713], ["O", "4b", 0.2392, 0.3496, 0.2229], ["O", "4b", 0.2633, 0.1491, 0.777]], "relaxed_in": "r²SCAN", "starting_structure": "a calculated one from the Open Quantum Materials Database"}, "values": {"bulk_modulus_GPa": 83.6, "shear_modulus_GPa": 34.8, "young_modulus_GPa": 91.8, "poisson_ratio": 0.32, "elastically_stable": true, "elastic_constants_GPa": {"C11": 155, "C12": 52.5, "C13": 66.4, "C22": 110, "C23": 73.6, "C33": 119, "C44": 50.2, "C55": 48.7, "C66": 33.8, "C15": -11.0, "C25": 23.6, "C35": 7.5, "C46": 17.0}, "density_g_per_cm3": 3.3, "hydrostatic_bulk_modulus_GPa": 81.8, "bulk_modulus_bounds_GPa": [81.8, 85.4], "shear_modulus_bounds_GPa": [30.4, 39.3], "universal_anisotropy_index": 1.5, "bulk_over_shear_modulus": 2.4, "young_moduli_along_x_y_z_GPa": [108, 54.0, 62.1], "linear_compressibilities_along_x_y_z_per_TPa": [2.77, 6.33, 3.12], "longitudinal_sound_speed_km_per_s": 6.28, "transverse_sound_speed_km_per_s": 3.25, "mean_sound_speed_km_per_s": 3.64, "debye_temperature_K": 444, "minimum_lattice_thermal_conductivity_W_per_m_K": 1.2}, "ground_state": {"method": "r²SCAN", "program": "dft", "energy_above_hull_meV_per_atom": 0, "magnetic_order": "none"}, "run_times": {"this_property": ["r²SCAN relaxation in a fixed cell for the elastic constants, 9 runs (11 atoms, 120 k-points): from 9 s (2 steps) to 21 s (5 steps) on 16 vCPUs (AMD EPYC), summing to 2.5 min."]}}